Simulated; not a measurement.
{"formula": "LiVO2(IO3)2", "space_group": "P2_1/c", "property": "relaxed structure and formation energy", "method": {"name": "r²SCAN", "program": "our DFT code", "known_error": "On oxides and halides in our tests, it missed measured formation enthalpies by 0.07 eV per atom and volumes by 1% on average. Its competing phases and elements may have used any of our builds. Put on one zero, their energies agreed within 0.13 meV per atom in nine of ten, but about one magnetic run in fifty ended in another state."}, "notes": ["A learned potential took the relaxation's first steps, and DFT finished it. No distortion of lower symmetry was looked for, except any that an order of spins or orbitals brings, so the crystal may be unstable against one.", "The values with spin–orbit coupling rest on a further run, with no atom moved. All the others leave it out. In our tests on six compounds, our DFT code and VASP differed by 0.01 eV per atom on average in the coupling's effect on the formation energy.", "The hull is built from a list of measured and predicted phases of these elements, in the same method. Most of those were relaxed by a learned potential and then loosely by DFT, which in a few left the potential's cell as it was.", "In our tests the cohesive energies of 22 transition metals missed by 0.4 eV per atom on average, and a compound carries its elements' errors in proportion.", "A label such as I1 counts that element's sites, in the structure's order.", "The formation energy is relative to bcc Li, bcc V, solid I₂ and O₂ molecules.", "Our list of phases has no other structure of this formula, so none was compared.", "In a chromate or an alkali metal's vanadate, the gap in r²SCAN can be too wide, as four were by 15 to 23% in our tests."], "values": {"formation_energy_eV_per_atom": -1.216, "energy_above_hull_meV_per_atom": 0, "cohesive_energy_eV_per_atom": 3.84, "band_gap_eV": 3.05, "gap_is_direct": false, "least_direct_gap_eV": 3.11, "density_g_per_cm3": 4.67, "volume_Å3_per_atom": 13.04, "magnetic_order": "none", "formation_energy_with_spin_orbit_eV_per_atom": -1.205, "band_gap_with_spin_orbit_eV": 3.04, "least_direct_gap_with_spin_orbit_eV": 3.1, "dimensions_of_bonding": 3, "is_polar": false, "nearest_neighbours_Å": {"V–O": 1.62, "I–O": 1.79, "Li–O": 2.03}, "neighbours": {"Li": "6 O at 2.03 to 2.17 Å [LiO₆ octahedron, angles 72 to 107°]", "V": "6 O (2 at 1.62 to 1.64, 2 at 1.95 to 1.97 and 2 at 2.22 to 2.25 Å, the nearest two 101° apart) [VO₆ octahedron, uneven bonds, angles 77 to 101°]", "I1 and I2": "3 O at 1.79 to 1.87 Å [IO₃ trigonal pyramid]", "O1 and O5": "1 I at 1.79 to 1.80 Å and 1 Li at 2.03 to 2.17 Å", "O2": "1 I at 1.87 Å, 1 V at 1.97 Å and 1 Li at 2.06 Å", "O3 and O6": "1 V at 1.62 to 1.64 Å and 1 Li at 2.14 to 2.17 Å", "O4": "1 I at 1.82 Å and 1 V at 2.25 Å (I–O–V 147°)", "O7": "1 I at 1.81 Å, 1 Li at 2.03 Å and 1 V at 2.22 Å", "O8": "1 I at 1.87 Å and 1 V at 1.95 Å (I–O–V 125°)"}, "shortest_distances_of_other_pairs_Å": {"Li–V": 2.78}, "lowest_mixture_of_other_formulas": [{"formula": "LiIO3", "space_group": "P4_2/n", "share_of_atoms": 0.417, "formation_energy_eV_per_atom": -1.0, "structure_is_from": "the Materials Project"}, {"formula": "I2O5", "space_group": "P2_1/c", "share_of_atoms": 0.292, "formation_energy_eV_per_atom": -0.221, "structure_is_from": "the Materials Project"}, {"formula": "V2O5", "space_group": "P4/n", "share_of_atoms": 0.292, "formation_energy_eV_per_atom": -2.478, "structure_is_from": "our own calculations"}], "energy_above_that_mixture_meV_per_atom": -12}, "measured": ["Measured at 290 K: a = 9.994 Å, b = 5.202 Å, c = 13.798 Å and β = 118.28° (Chen et al., Acta Crystallographica C, 2006; COD 2015545). The relaxed volume is 0.9% smaller. In the measured cell, the relaxed fractional coordinates put every atom within 0.08 Å of its measured place.", "Measured: volume 13.16 Å³/atom (290 K, diffraction)."], "structure": {"cell": {"a": 10.007, "b": 5.183, "c": 13.721, "beta": 118.45}, "sites": [["Li", "4e", 0.2388, 0.2345, 0.4349], ["V", "4e", 0.2684, 0.7224, 0.0498], ["I", "4e", 0.0735, 0.1852, 0.1681], ["I", "4e", 0.4174, 0.7033, 0.329], ["O", "4e", 0.0793, 0.0687, 0.2932], ["O", "4e", 0.1167, 0.5545, 0.4341], ["O", "4e", 0.1533, 0.0172, 0.529], ["O", "4e", 0.1877, 0.5744, 0.6567], ["O", "4e", 0.3079, 0.0769, 0.8249], ["O", "4e", 0.3613, 0.6208, 0.9855], ["O", "4e", 0.3921, 0.0941, 0.0779], ["O", "4e", 0.4258, 0.6329, 0.1983]], "relaxed_in": "r²SCAN", "before_relaxation": {"source": "a measured one from the Crystallography Open Database", "space_group": "P2_1/c", "cell": {"a": 9.994, "b": 5.202, "c": 13.798, "beta": 118.28}, "sites": [["Li", "4e", 0.24, 0.2272, 0.44], ["V", "4e", 0.2666, 0.7208, 0.0501], ["I", "4e", 0.0744, 0.1762, 0.1697], ["I", "4e", 0.4207, 0.6919, 0.3276], ["O", "4e", 0.0777, 0.0672, 0.2941], ["O", "4e", 0.1151, 0.5549, 0.4322], ["O", "4e", 0.1511, 0.0191, 0.5299], ["O", "4e", 0.1877, 0.5828, 0.6584], ["O", "4e", 0.3115, 0.0834, 0.827], ["O", "4e", 0.3593, 0.6131, 0.9864], ["O", "4e", 0.3883, 0.0875, 0.0782], ["O", "4e", 0.4286, 0.6186, 0.1995]]}}, "notes_on_the_results": {"notes": ["Through its 6 O, Li shares edges with 2 V, and corners with 4 I. Through its 6 O, V shares edges with 2 Li, and corners with 4 I. Through its 3 O, each I shares corners with 2 Li and 2 V.", "The V₂O₅ in the mixture lies 12 meV per atom below a measured form, which is in space group Pmmn (COD 2020756).", "The relaxed crystal is itself among the listed phases, one from the Materials Project, and the Materials Project or the COD lists a sample in its space group.", "No moments survive from a start with parallel spins.", "The band gap is indirect, from the zone-boundary point k = (0.5, 0, 0) to Γ. The least direct gap lies at a point near k = (0.21, 0.12, −0.23). Here k is in the reciprocal axes of the conventional cell."]}, "run_times": {"relaxation_and_ground_state": ["The learned potential PET-OMat, first guess at the structure, which DFT may not use (48 atoms): 12 s on 4 vCPUs (AMD EPYC).", "Our DFT code, r²SCAN single point, 2 runs (48 atoms): 16 s (18 k-points, spin-polarised) and 24 s (60 k-points) on 16 vCPUs (Intel Xeon).", "Our DFT code, r²SCAN single point (48 atoms, 12 k-points): 18 s on 4 vCPUs (AMD EPYC).", "Our DFT code, r²SCAN relaxation (48 atoms, 18 k-points, 9 steps): 23 s on 16 vCPUs (AMD EPYC).", "Our DFT code, r²SCAN single point with band energies, 3 runs (48 atoms, 18 k-points): from 14 s (bands at 20 k-points) to 30 s (bands at 62 k-points) on 16 vCPUs, summing to 59 s.", "Our DFT code, r²SCAN+SOC single point with band energies (48 atoms, 12 k-points, bands at 15 k-points): 51 s on 16 vCPUs (Intel Xeon).", "Together these used 48 vCPU-minutes."]}}